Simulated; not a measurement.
{"formula": "La5Cu2Sb", "space_group": "I4/mcm", "property": "magnetic ground state among collinear orders", "method": {"name": "r²SCAN", "program": "dft", "known_error": "On metals with no moment on V to Ni or in an f shell in our tests, it told rightly whether a magnet has a net moment or is an antiferromagnet in 4 of 7, gave moments to 7 of 18 that have no magnetic order, and made weak magnets' moments several times too large. Its competing phases and elements may have used any of our builds. Put on one zero, their energies agreed within 0.13 meV per atom in nine of ten, but about one magnetic run in fifty ended in another state."}, "notes": ["The moments are spins alone, and a site's is that within a sphere whose radius is about 0.4 of its atom's shortest bond.", "A label such as La1 counts that element's sites, in the structure's order.", "The values with spin–orbit coupling rest on a further run, with no atom moved and the spins started along c. All the others leave it out.", "The polarisation is averaged over about 0.1 eV."], "caution": "Some of these results are doubtful; see the notes after them.", "structure": {"cell": {"a": 8.401, "c": 13.328}, "sites": [["La", "4c", 0, 0, 0], ["La", "16l", 0.1536, 0.6536, 0.1413], ["Cu", "8h", 0.3661, 0.8661, 0], ["Sb", "4a", 0, 0, 0.25]], "relaxed_in": "r²SCAN", "starting_structure": "a calculated one from the Alexandria database"}, "values": {"magnetic_order": "ferromagnetic", "kind_of_order_is_decided_in_this_method": false, "net_moment_μB_per_formula_unit": 0.38, "magnetisation_T": 0.019, "site_moments_μB": {"La1": 0.15}, "spin_polarisation_at_fermi_level_percent": 11, "with_spin_orbit": {"sizes_of_spin_moments_μB": {"La": {"from": 0.02, "to": 0.17}}, "net_spin_moment_μB_per_formula_unit": 0.52}, "without_it_on_the_same_k_points": {"sizes_of_spin_moments_μB": {"La": {"from": 0.02, "to": 0.17}}, "net_spin_moment_μB_per_formula_unit": 0.52}, "list_of_orders": [{"order": "parallel spins (0.1 μB on La)", "energy_meV_per_magnetic_atom": 0}, {"order": "no moments", "energy_meV_per_magnetic_atom": 10.5}]}, "ground_state": {"method": "r²SCAN", "program": "dft", "energy_above_hull_meV_per_atom": 44}, "notes_on_the_results": {"notes": ["By their coarse meshes of k-points, the list's energies can be several meV off.", "The magnetic order is undecided, since a rougher run with opposed spins, which are slight within the atomic spheres, ended near or below parallel spins and wasn't followed up. The values are for the lowest of the other states. DFT often gives a metal weak moments that the real one lacks, so this one's may not be real.", "No state is clearly lower than this one, of those found from ten collinear starts. The list's distances and energies, per magnetic atom, are from rougher runs with fewer k-points, on the structure relaxed from parallel spins. With the full k-points, and relaxed only where that promised a gain, the best other state lies 8.8 meV per magnetic atom higher. One rougher run, whose opposed spins are slight within the atomic spheres, ended 1.1 meV per magnetic atom below parallel spins, and isn't counted among the other states. So parallel spins may lead by less or not at all. The atoms that count as magnetic here are 1/5 of the La.", "Its states at the Fermi level have no value with spin–orbit coupling, since the ground state and the further runs with it and without it don't all have the same net moment, which may or may not be the coupling's doing."]}}